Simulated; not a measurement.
{"formula": "Y2MgZrO", "space_group": "P4/mmm", "property": "relaxed structure and formation energy", "method": {"name": "r²SCAN", "program": "dft", "known_error": "On compounds other than oxides and halides in our tests, it missed measured formation enthalpies by 0.06 eV per atom and volumes by 1.6% on average. Its competing phases and elements may have used any of our builds. Put on one zero, their energies agreed within 0.13 meV per atom in nine of ten, but about one magnetic run in fifty ended in another state."}, "notes": ["A learned potential took the relaxation's first steps, and DFT finished it. No distortion of lower symmetry was looked for, except any that an order of spins or orbitals brings, so the crystal may be unstable against one.", "The hull is built from a list of measured and predicted phases of these elements, in the same method. Most of those were relaxed by a learned potential and then loosely by DFT, which in a few left the potential's cell as it was.", "In our tests the cohesive energies of 22 transition metals missed by 0.4 eV per atom on average, and a compound carries its elements' errors in proportion.", "The states at the Fermi level are averaged over about 0.1 eV.", "The formation energy is relative to hcp Y (ferromagnetic in r²SCAN, unlike the real metal; the moments lower that metal by about 40 meV per Y atom), hcp Mg, ω-Zr (lower in r²SCAN than its usual form) and O₂ molecules.", "Our list of phases has no other structure of this formula, so none was compared."], "values": {"formation_energy_eV_per_atom": -1.203, "energy_above_hull_meV_per_atom": 132, "cohesive_energy_eV_per_atom": 4.9, "band_gap_eV": 0.0, "states_at_fermi_level_per_eV_per_atom": 0.6, "unenhanced_sommerfeld_coefficient_mJ_per_K2_per_mol_of_atoms": 1.4, "density_g_per_cm3": 4.9, "volume_Å3_per_atom": 20.98, "magnetic_order": "none", "dimensions_of_bonding": 3, "is_polar": false, "nearest_neighbours_Å": {"Zr–O": 2.27, "Y–O": 2.41, "Y–Mg": 3.3}, "neighbours": {"Y": "2 O at 2.41 Å (180° apart), 4 Mg at 3.30 Å, 4 Zr at 3.30 Å and 4 Y at 3.40 Å", "Mg": "8 Y at 3.30 Å and 4 Zr at 3.40 Å [cuboctahedron]", "Zr": "2 O at 2.27 Å (180° apart), 8 Y at 3.30 Å and 4 Mg at 3.40 Å", "O": "2 Zr at 2.27 Å and 4 Y at 2.41 Å [OZr₂Y₄ octahedron]"}, "lowest_mixture_of_other_formulas": [{"formula": "YMg", "space_group": "Pm-3m", "share_of_atoms": 0.4, "formation_energy_eV_per_atom": -0.112, "structure_is_from": "the Materials Project"}, {"formula": "Y2O3", "space_group": "Ia-3", "share_of_atoms": 0.333, "formation_energy_eV_per_atom": -3.871, "structure_is_from": "the Materials Project"}, {"formula": "Zr", "share_of_atoms": 0.2}, {"formula": "Y", "share_of_atoms": 0.067}], "energy_above_that_mixture_meV_per_atom": 132}, "structure": {"cell": {"a": 4.81, "c": 4.533}, "sites": [["Y", "2e", 0, 0.5, 0.5], ["Mg", "1a", 0, 0, 0], ["Zr", "1c", 0.5, 0.5, 0], ["O", "1d", 0.5, 0.5, 0.5]], "relaxed_in": "r²SCAN", "before_relaxation": {"source": "a calculated one from the Alexandria database", "space_group": "P4/mmm", "cell": {"a": 4.838, "c": 4.537}, "sites": [["Y", "2e", 0, 0.5, 0.5], ["Mg", "1a", 0, 0, 0], ["Zr", "1c", 0.5, 0.5, 0], ["O", "1d", 0.5, 0.5, 0.5]]}}, "notes_on_the_results": {"notes": ["No lower state came from starting with parallel or opposed spins. The first, coarse run had moments, which died in the relaxation."]}, "run_times": {"relaxation_and_ground_state": ["The learned potential PET-MAD, first guess at the structure, which DFT may not use (5 atoms): 12 s on 4 vCPUs (AMD EPYC).", "r²SCAN single point, 10 runs: from 7 s (5 atoms, 288 k-points, light settings) to 33 s (10 atoms, 144 k-points, spin-polarised, light settings) on 4 vCPUs (Intel Xeon), summing to 2.5 min.", "r²SCAN relaxation, 2 runs (5 atoms, 360 k-points, spin-polarised, 7 steps): 20 to 29 s each on 4 vCPUs (Intel Xeon).", "r²SCAN single point with band energies (5 atoms, 384 k-points, bands at 207 k-points): 16 s on 4 vCPUs (Intel Xeon).", "Together these used 15 vCPU-minutes."]}}